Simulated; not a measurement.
{"formula": "Ni2RuRh", "space_group": "Cm", "property": "plasma frequency and Fermi velocity", "method": {"name": "r²SCAN", "program": "The DFT code and BoltzTraP2 26.3.1", "known_error": "In our tests on 28 metals, its plasma frequencies missed the measured ones by 13% in the median and were mostly too high, most of all in the magnets Fe and FeSn, at 1.7 and 2.6 times the measured."}, "notes": ["BoltzTraP2 interpolated the bands from 1549 irreducible k-points. The sums over the Fermi surface are at 300 K, without spin–orbit coupling. The plasma frequency is Drude's, unscreened. All electrons are taken to have one mean free path λ, which isn't calculated. Correlations that make electrons heavier are left out.", "These are the figures of the magnetic order that is given, and can change much with that order."], "caution": "The crystal's structure or ground state is in some doubt; see the notes after the results.", "values": {"plasma_frequency_eV": 4.97, "rms_fermi_velocity_1e5_m_per_s": 3.36, "resistivity_times_mean_free_path_1e-16_ohm_m2": 7.37, "lowest_plasma_frequency_eV": 2.76, "highest_plasma_frequency_eV": 5.97, "resistivity_times_mean_free_path_along_best_axis_1e-16_ohm_m2": 5.33, "resistivity_times_mean_free_path_along_worst_axis_1e-16_ohm_m2": 18.9}, "structure": {"cell": {"a": 8.586, "b": 2.617, "c": 4.387, "beta": 100.52}, "sites": [["Ni", "2a", 0, 0, 0], ["Ni", "2a", 0.2542, 0, 0.769], ["Ru", "2a", 0.5047, 0, 0.5115], ["Rh", "2a", 0.7525, 0, 0.266]], "relaxed_in": "r²SCAN", "starting_structure": "a calculated one from the Alexandria database"}, "ground_state": {"method": "r²SCAN", "program": "dft", "energy_above_hull_meV_per_atom": 94, "magnetic_order": "antiferromagnetic", "kind_of_order_is_decided_in_this_method": false}, "notes_on_the_results": {"notes": ["The plasma frequency is 5.97 eV along b, 5.55 at 2° from c and 2.76 at 2° from the normal to the bc plane, with a root mean square of 4.97. On their own k-mesh, these sums have 1.01 states per eV and atom at the Fermi level.", "The resistivity times λ is 5.33 × 10⁻¹⁶ Ω m² along b, 6.00 at 2° from c and 18.9 at 2° from the normal to the bc plane, with a harmonic mean of 7.37.", "The remaining notes are on the crystal's structure and ground state.", "The magnetic order is undecided, since the lowest states are too close to rank with confidence. Only some starts reach its moments, and DFT often gives such a metal moments that the real one lacks, so this one's may not be real."]}, "run_times": {"this_property": ["r²SCAN single point with band energies, 8 runs (8 atoms, 2,250 k-points, spin-polarised): from 46 s (bands at 517 k-points) to 3.0 min (bands at 320 k-points) on 16 vCPUs, summing to 13 min.", "BoltzTraP2, band interpolation and Boltzmann transport, 3 runs (8 atoms, 30 bands): from 11 s (592 irreducible k-points) to 21 s (1,549 irreducible k-points) on 4 vCPUs (Intel Xeon), summing to 45 s.", "Together these used 3.5 vCPU-hours."]}}